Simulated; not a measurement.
{"formula": "HfZr2", "space_group": "Cmcm", "property": "electric field gradients and quadrupole couplings", "method": {"name": "r²SCAN", "program": "dft", "known_error": "In our tests on 74 crystals, 83 quadrupole couplings of various elements lay typically 10% from the measured ones, and within 25% four times in five, though small ones can be far off."}, "notes": ["The gradients are for atoms at rest. Vzz is the tensor's principal value of largest size. A coupling is the size of eQVzz/h, for the isotope's tabulated quadrupole moment Q (Stone, IAEA, INDC(NDS)-0833, 2021). A site's number counts its element's sites in the structure's order.", "Spin–orbit coupling is left out, which can move the gradients at and beside Hf. In our tests it moved some heavy elements' by next to nothing, and Bi's in Bi₂Se₃ by over half."], "caution": "Some of these results are doubtful; see the notes after them.", "values": {"sites": {"Hf": {"Vzz_1e21_V_per_m2": 9.64, "asymmetry": 0.13, "Vzz_axis": "along c", "isotope": "177Hf", "quadrupole_coupling_size_MHz": 786, "highest_NQR_line_MHz": 168}, "Zr1": {"Vzz_1e21_V_per_m2": 4.24, "asymmetry": 0.24, "isotope": "91Zr", "quadrupole_coupling_size_MHz": 18.1, "highest_NQR_line_MHz": 5.36}, "Zr2": {"Vzz_1e21_V_per_m2": 5.52, "asymmetry": 0.29, "isotope": "91Zr", "quadrupole_coupling_size_MHz": 23.5, "highest_NQR_line_MHz": 6.94}}}, "structure": {"cell": {"a": 3.233, "b": 16.798, "c": 5.107}, "sites": [["Hf", "4c", 0, 0.055, 0.25], ["Zr", "4c", 0, 0.3911, 0.25], ["Zr", "4c", 0, 0.7208, 0.25]], "relaxed_in": "r²SCAN", "starting_structure": "a calculated one from the Open Quantum Materials Database"}, "ground_state": {"method": "r²SCAN", "program": "dft", "energy_above_hull_meV_per_atom": 38, "magnetic_order": "none"}, "notes_on_the_results": {"notes": ["At Zr1 and Zr2, a coarser mesh of k-points may change the gradient by up to a quarter, or by 0.04 × 10²¹ V/m² where it is small.", "The remaining notes are on the crystal's structure and ground state.", "The crystal lies 38 meV per atom above another structure of this formula, one from OQMD in space group P6/mmm."]}, "run_times": {"this_property": ["r²SCAN single point with electric field gradients, 2 runs (6 atoms): 11 s (1,440 k-points) and 21 s (2,750 k-points) on 16 vCPUs (AMD EPYC)."]}}